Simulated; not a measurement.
{"formula": "Ba2YRhO6", "space_group": "Fm-3m", "property": "optical response and colour of a metal", "method": {"name": "r²SCAN", "program": "dft", "known_error": "In our tests on 21 metals, its reflectance near 633 nm missed the measured one by 4 percentage points in the median, but by 19 to 28 in copper, TiN and AuAl₂, and in an earlier test by 38 in VN."}, "notes": ["The spectrum is that of independent particles, without local fields or spin–orbit coupling. The free electrons' damping isn't calculated, but taken as 0.1 eV. The transitions between bands are smeared by 0.1 eV, and their lifetimes, which would smooth peaks and dips, are left out.", "A reflectance is a flat surface's at normal incidence, and the colour is that of its mirror reflection in daylight. They and ε are means over polarisations. The film is free-standing and has that mean ε, and the sunlight is AM1.5G. The sphere is far smaller than the wavelength, and a value for a range is a mean over photon energy. The dip is the lowest clear local minimum from 390 to 750 nm, and its place is only rough.", "These are the figures of the magnetic order that is given, and can change much with that order. The plasma energy and colour can be far off if the moments are false.", "The lowest plasmon is taken as the first energy at which ε₁ rises through zero with an ε₂ under 2, or under 5 if that zero is sharp. The strongest peak of energy loss can lie far higher.", "The remaining notes are on the crystal's structure and ground state.", "Without a U, r²SCAN can turn an insulating oxide or halide with moments into a metal.", "r²SCAN can give a metal moments that are too large, or that the real one lacks, and can choose the wrong order."], "caution": "The crystal's structure or ground state is in some doubt; see the notes after the results.", "values": {"unscreened_plasma_energy_of_free_electrons_eV": 1.57, "lowest_plasmon_eV": 0.82, "interband_onset_eV": null, "width_of_clear_window_above_plasmon_eV": 0.44, "reflectance_percent": {"450 nm": 11, "550 nm": 9, "633 nm": 28, "650 nm": 29}, "permittivity_at_633_nm": {"ε1": 2.3, "ε2": 6.1}, "dip_in_reflectance": {"wavelength_nm": 520, "reflectance_percent": 8}, "interband_ε2": {"0.5 eV": 1.9, "0.75 eV": 0.24, "1 eV": 0.14, "1.25 eV": 0.98, "1.5 eV": 2.2, "2 eV": 5.3, "3 eV": 0.47, "5 eV": 5.6}, "colour_CIELAB": {"L*": 44, "a*": 26, "b*": 9, "C*": 28}, "sunlight_absorbed_by_an_opaque_piece_percent": 79, "daylight_through_a_10_nm_film_percent": 78, "absorption_of_a_small_sphere_in_water_um2_per_um3": {"400 to 700 nm": 9.5, "700 to 1350 nm": 2.8}, "mean_interband_ε2_from_800_to_2500_nm": 0.82}, "structure": {"cell": {"a": 8.334}, "sites": [["Ba", "8c", 0.25, 0.25, 0.25], ["Y", "4a", 0, 0, 0], ["Rh", "4b", 0.5, 0.5, 0.5], ["O", "24e", 0.2652, 0, 0]], "relaxed_in": "r²SCAN", "starting_structure": "a calculated one from the Alexandria database"}, "ground_state": {"method": "r²SCAN", "program": "dft", "energy_above_hull_meV_per_atom": 0, "magnetic_order": "ferromagnetic"}, "notes_on_the_results": {"notes": ["With the transitions between bands, the lowest plasmon lies at 0.82 eV, where the mean ε₁ rises through zero and ε₂, with the free electrons' part, is 0.60.", "Up to 8 eV, the mean ε₂ of the transitions between bands has local peaks of 6.8 at 1.9 eV, 5.7 at 5.0 eV and 5.7 at 7.1 eV. It is already over 1 at 0.3 eV, the lowest energy that is looked at, so no onset is given. But it falls under 1 higher up. Counting only energies below 5 eV, it stays there longest from 2.46 eV, and that stretch ends at 3.91 eV. It stays under 1 from the plasmon up to 1.25 eV, which is a clear window of 0.44 eV.", "Between 0.5 and 5 eV, a small sphere of it in water absorbs with its most prominent peak at 0.68 eV, where its cross-section for each volume is 61 μm² per μm³ and ε is −3.4 + 1.2i. The sphere's plasmon needs ε₁ near −3.5 and a small ε₂.", "The remaining notes are on the crystal's structure and ground state.", "The Rh ions lie on a symmetry axis and, by a rough count from the net moment, may have their d level partly filled. Uniform strains that split it led to no clearly lower state, but no run started from a Jahn–Teller distortion that alternates from ion to ion. So r²SCAN could have missed a gap that needs such a distortion, or an order of the orbitals or charges.", "The ground state leaves out spin–orbit coupling, which is strong on Rh, and can change or remove the moments, and with them the order and any gap."]}, "run_times": {"this_property": ["r²SCAN single point with independent-particle optics (10 atoms, 1,024 k-points, 108 bands, k·p interpolation between the k-points, spin-polarised): 78 s on 4 vCPUs (AMD EPYC)."]}}